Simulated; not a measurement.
{"formula": "Ba6AgP2", "space_group": "P-31m", "property": "relaxed structure and formation energy", "method": {"name": "r²SCAN+rVV10", "program": "dft", "known_error": "On compounds with a large volume per atom in our tests, it missed measured formation enthalpies by 0.06 eV per atom and volumes by 1.7% on average. Its competing phases and elements may have used one too. Put on one zero, their energies agreed within 0.13 meV per atom in nine of ten, but about one magnetic run in fifty ended in another state."}, "notes": ["A learned potential took the relaxation's first steps, and DFT finished it. No distortion of lower symmetry was looked for, except any that an order of spins or orbitals brings, so the crystal may be unstable against one.", "The hull is built from a list of measured and predicted phases of these elements, in the same method. Most of those were relaxed by a learned potential and then loosely by DFT, which in a few left the potential's cell as it was.", "In our tests the cohesive energies of 22 transition metals missed by 0.4 eV per atom on average, and a compound carries its elements' errors in proportion.", "The states at the Fermi level are averaged over about 0.1 eV.", "The formation energy is relative to bcc Ba, fcc Ag and black P (measured enthalpies usually start from red P or else from white P, which lies higher).", "Our list of phases has no other structure of this formula, so none was compared.", "r²SCAN+rVV10 can give a metal moments that are too large, or that the real one lacks, and can choose the wrong order."], "caution": "Some of these results are doubtful; see the notes after them.", "structure": {"cell": {"a": 7.964, "c": 7.813}, "sites": [["Ba", "6k", 0.3486, 0, 0.2662], ["Ag", "1a", 0, 0, 0], ["P", "2d", "1/3", "2/3", 0.5]], "relaxed_in": "r²SCAN+rVV10", "before_relaxation": {"source": "a calculated one from the Alexandria database", "space_group": "P-31m", "cell": {"a": 8.038, "c": 7.909}, "sites": [["Ba", "6k", 0.344, 0, 0.2714], ["Ag", "1a", 0, 0, 0], ["P", "2d", "1/3", "2/3", 0.5]]}}, "values": {"formation_energy_eV_per_atom": -0.695, "energy_above_hull_meV_per_atom": 64, "cohesive_energy_eV_per_atom": 3.32, "band_gap_eV": 0.0, "states_at_fermi_level_per_eV_per_atom": 0.57, "unenhanced_sommerfeld_coefficient_mJ_per_K2_per_mol_of_atoms": 1.34, "density_g_per_cm3": 3.84, "volume_Å3_per_atom": 47.69, "magnetic_order": "ferromagnetic", "kind_of_order_is_decided_in_this_method": false, "net_moment_μB_per_formula_unit": 0.8, "dimensions_of_bonding": 3, "is_polar": false, "nearest_neighbours_Å": {"Ba–P": 3.17, "Ba–Ag": 3.47}, "neighbours": {"Ba": "2 P at 3.17 Å and 1 Ag at 3.47 Å", "Ag": "6 Ba at 3.47 Å [octahedron]", "P": "6 Ba at 3.17 Å [PBa₆ octahedron]"}, "lowest_mixture_of_other_formulas": [{"formula": "Ba5P3", "space_group": "P6_3/mcm", "share_of_atoms": 0.593, "formation_energy_eV_per_atom": -1.191, "structure_is_by_analogy": true}, {"formula": "BaAg", "space_group": "Pnma", "share_of_atoms": 0.222, "formation_energy_eV_per_atom": -0.242, "structure_is_from": "the Materials Project"}, {"formula": "Ba", "share_of_atoms": 0.185}], "energy_above_that_mixture_meV_per_atom": 64}, "notes_on_the_results": {"notes": ["The relaxed crystal is itself among the listed phases, one from Alexandria.", "The magnetic order is undecided, since no order with opposed spins was tried."]}, "run_times": {"relaxation_and_ground_state": ["The learned potential PET-MAD, first guess at the structure, which DFT may not use (9 atoms): 11 s on 4 vCPUs (Intel Xeon).", "r²SCAN+rVV10 single point, 4 runs (9 atoms): from 14 s (96 k-points, light settings) to 35 s (96 k-points, spin-polarised, light settings) on 4 vCPUs (AMD EPYC), summing to 1.7 min.", "r²SCAN+rVV10 relaxation, 4 runs (9 atoms): from 11 s (7×7×7 k-mesh, 2 steps) to 45 s (5×5×5 k-mesh, spin-polarised, 5 steps) on 16 vCPUs (AMD EPYC), summing to 1.7 min.", "r²SCAN+rVV10 single point with band energies, 3 runs (9 atoms, 7×7×7 k-mesh, spin-polarised): from 32 s (bands at 24 k-points) to 45 s (bands at 106 k-points) on 16 vCPUs (AMD EPYC), summing to 1.8 min.", "Together these used 64 vCPU-minutes."]}}